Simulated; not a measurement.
{"formula": "Fr2LiNbSe4", "space_group": "Fddd", "property": "electric field gradients and quadrupole couplings", "method": {"name": "r²SCAN+rVV10", "program": "dft", "known_error": "In our tests on 74 crystals, 83 quadrupole couplings of various elements lay typically 10% from the measured ones, and within 25% four times in five, though small ones can be far off."}, "notes": ["The gradients are for atoms at rest. Vzz is the tensor's principal value of largest size. A coupling is the size of eQVzz/h, for the isotope's tabulated quadrupole moment Q (Stone, IAEA, INDC(NDS)-0833, 2021).", "We haven't compared a gradient at Fr with measurement, so the known error doesn't cover it.", "The values leave out spin–orbit coupling.", "The remaining notes are on the crystal's structure and ground state.", "Nearly all the compounds of Fr from which the hull is built are copies of like elements' compounds, so a missing competing phase is likelier than usual.", "The gap in r²SCAN+rVV10 is typically 20 to 30% too narrow, by our tests."], "values": {"sites": {"Fr": {"Vzz_1e21_V_per_m2": 5.53, "asymmetry": 0.31}, "Li": {"Vzz_1e21_V_per_m2": -0.047, "asymmetry": 0.33, "isotope": "7Li", "quadrupole_coupling_size_MHz": 0.045, "highest_NQR_line_MHz": 0.023}, "Nb": {"Vzz_1e21_V_per_m2": -1.23, "asymmetry": 0.78, "Vzz_axis": "along a", "isotope": "93Nb", "quadrupole_coupling_size_MHz": 9.49, "highest_NQR_line_MHz": 1.5}, "Se": {"Vzz_1e21_V_per_m2": 1.06, "asymmetry": 0.16}}}, "structure": {"origin_choice": 2, "cell": {"a": 6.213, "b": 14.368, "c": 25.715}, "sites": [["Fr", "16g", 0.125, 0.125, 0.447], ["Li", "8a", 0.125, 0.125, 0.125], ["Nb", "8b", 0.125, 0.125, 0.625], ["Se", "32h", 0.1051, 0.28, 0.9282]], "relaxed_in": "r²SCAN+rVV10", "starting_structure": "a guess, made by putting other elements into another crystal's structure, with its cell estimated from like compounds, by learned potentials and a fit to DFT's volumes"}, "ground_state": {"method": "r²SCAN+rVV10", "program": "dft", "energy_above_hull_meV_per_atom": 0, "magnetic_order": "none"}, "notes_on_the_results": {"notes": ["By Löwdin's projections, Nb's d orbitals hold 3.98 electrons, and dxy + dx²−y² − (dxz + dyz)/2 − dz² is −0.01, with z along the axis of Vzz. These counts move charge from anions to cations, so they compare only between sites with like neighbours, and to about 0.03 electron. A positive imbalance makes Vzz more positive, but uneven p orbitals, which aren't counted, often outweigh it."]}, "run_times": {"this_property": ["r²SCAN+rVV10 single point with electric field gradients (16 atoms, 80 k-points): 45 s on 16 vCPUs (Intel Xeon).", "r²SCAN+rVV10 single point (16 atoms, 80 k-points): 49 s on 16 vCPUs (Intel Xeon).", "Together these used 25 vCPU-minutes."]}}